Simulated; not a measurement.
{"formula": "YCu2ScO2Se2", "space_group": "P4mm", "property": "effective masses", "method": {"name": "r²SCAN without spin–orbit coupling or phonons, as the bare bands' conductivity masses, averaged over each edge's carriers at 300 K", "program": "The DFT code and BoltzTraP2 26.3.1", "known_error": "In our tests against HSE06 with spin–orbit coupling, r²SCAN's mean masses were 8% off for the electrons of 12 semiconductors and 13% off for the holes of nine, which were mostly too light."}, "notes": ["A carrier's mass is the harmonic mean over directions.", "The distance to the next band is the least at one k-point, among the states within 0.1 eV of the edge.", "The remaining notes are on the crystal's structure and ground state.", "r²SCAN puts Cu's and Ag's filled d levels too high, so such a compound's gap is typically 0.6 to 1.1 eV too narrow, and can close."], "values": {"electron_mass_mₑ": 1.4, "electron_masses_by_direction_mₑ": {"in the ab plane": 2.8, "along c": 0.68}, "electron_density_of_states_mass_mₑ": 2.2, "effective_density_of_conduction_states_at_300_K_per_cm3": 8.4e+19, "conduction_bottom_at": "M", "distance_to_the_next_conduction_band_eV": 0.76, "hole_mass_mₑ": 0.82, "hole_masses_by_direction_mₑ": {"in the ab plane": 0.61, "along c": 2.8}, "hole_density_of_states_mass_mₑ": 3.3, "effective_density_of_valence_states_at_300_K_per_cm3": 1.5e+20, "valence_top_at": "Γ", "distance_to_the_next_valence_band_eV": 0.0}, "structure": {"cell": {"a": 3.777, "c": 8.738}, "sites": [["Y", "1a", 0, 0, 0], ["Cu", "2c", 0.5, 0, 0.3764], ["Sc", "1b", 0.5, 0.5, 0.7583], ["O", "2c", 0.5, 0, 0.8634], ["Se", "1a", 0, 0, 0.5595], ["Se", "1b", 0.5, 0.5, 0.1841]], "relaxed_in": "r²SCAN", "starting_structure": "a calculated one from the Open Quantum Materials Database"}, "ground_state": {"method": "r²SCAN", "program": "dft", "energy_above_hull_meV_per_atom": 52, "magnetic_order": "none"}, "notes_on_the_results": {"notes": ["Two bands meet at the valence top."]}, "run_times": {"this_property": ["r²SCAN single point with band energies, 3 runs (8 atoms, 72 k-points): from 9 s (bands at 1 k-point) to 37 s (bands at 215 k-points) on 4 vCPUs (AMD EPYC), summing to 61 s.", "r²SCAN single point with band energies, 4 runs (8 atoms, 72 k-points): from 10 s (bands at 252 k-points) to 16 s (bands at 320 k-points) on 16 vCPUs (AMD EPYC), summing to 55 s.", "BoltzTraP2, band interpolation and Boltzmann transport (8 atoms, 3 bands, 731 irreducible k-points): 22 s on 4 vCPUs (Intel Xeon).", "Together these used 20 vCPU-minutes."]}}